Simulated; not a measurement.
{"formula": "YNiAuIn", "space_group": "F-43m", "property": "orbital make-up of the electronic states", "method": {"name": "r²SCAN, with Löwdin's projections of the states", "program": "our DFT code", "known_error": "In our tests on 61 crystals, our DFT code and VASP agreed within 0.05 eV on a centre and 1 point on a share nine times in ten, but another choice of orbitals often changes a share by 10 to 60% of itself, and typically moves a centre by 0.1 eV, or by 0.3 for an early metal's d and 0.7 for a metal's p."}, "notes": ["Our DFT code projects the states on free atoms' orbitals, made orthogonal by Löwdin's method, and our own script averages over energy, so counts and shares are approximate.", "A shell's centre is the mean energy of the middle 80% of its filled states, over all its element's atoms, and its marks are the means around their 10% and 90% points. Its count includes its share of the bonds, so a formally empty shell has one too.", "Energies are from the Fermi level, and states are counted down to −12 eV, or −17 for Y 4d, In 5s and In 5p. A shell may have gaps between its marks, so its centre is a mean and needn't be a level. Weight in a distant band can pull a mark far out, and the centre too.", "Densities of states are of both spins, and are converged to about 5%, except beside narrow peaks and in dips. Those at the Fermi level are averaged over about 0.1 eV, so beside a steep edge they take in its tail.", "The rest of the states lies in shells that aren't named, such as most elements' outer s, or in no orbital, as between the atoms. Most metals' empty p shells aren't projected on, so their neighbours' counts and shares take in part of that weight.", "The d shell of Y is wide enough to take in part of the neighbours' states, so its weight in the filled states and at the Fermi level can be too high.", "These states are calculated without spin–orbit coupling, which would split Au 5d and In 5p."], "structure": {"cell": {"a": 6.73}, "sites": [["Y", "4a", 0, 0, 0], ["Ni", "4c", 0.25, 0.25, 0.25], ["Au", "4d", 0.75, 0.75, 0.75], ["In", "4b", 0.5, 0.5, 0.5]], "relaxed_in": "r²SCAN", "starting_structure": "a calculated one from the Alexandria database"}, "values": {"filled_shells": {"Y 4d": {"electrons_per_atom": 2.3, "centre_eV": -2.78, "lower_mark_eV": -6.2, "upper_mark_eV": -0.4}, "Ni 3d": {"electrons_per_atom": 9.0, "centre_eV": -1.3, "lower_mark_eV": -2.0, "upper_mark_eV": -0.6}, "Au 5d": {"electrons_per_atom": 9.5, "centre_eV": -5.24, "lower_mark_eV": -5.9, "upper_mark_eV": -4.1}, "In 5s": {"electrons_per_atom": 1.2, "centre_eV": -6.23, "lower_mark_eV": -8.1, "upper_mark_eV": -2.2}, "In 5p": {"electrons_per_atom": 2.5, "centre_eV": -3.01, "lower_mark_eV": -5.9, "upper_mark_eV": -0.5}}, "states_at_the_fermi_level_per_eV_per_atom": 0.57, "mean_states_per_eV_per_atom_in_ranges_from_the_fermi_level": {"−1.5 to 0 eV": 1.5, "−0.3 to 0 eV": 0.59, "0 to 0.3 eV": 0.59, "0 to 1.5 eV": 0.35}, "shares_at_the_fermi_level_percent": {"Ni 3d": 34, "Y 4d": 28, "In 5p": 21, "Au 5d": 5, "In 5s": 2, "the rest": 10}, "states_at_the_fermi_level_per_eV_per_atom_of_its_element": {"Y 4d": 0.64, "Ni 3d": 0.79, "Au 5d": 0.11, "In 5s": 0.038, "In 5p": 0.48}}, "ground_state": {"method": "r²SCAN", "program": "our DFT code", "energy_above_hull_meV_per_atom": 156, "magnetic_order": "none"}, "notes_on_the_results": {"notes": ["Within 1.5 eV of the Fermi level the density of states, per eV and atom and averaged over about 0.1 eV, is highest (4.93) at −1.30 eV. It stays above half of that from −1.43 to −1.12 eV. Within 1.5 eV of the Fermi level it is lowest (0.21) at +1.05 eV."]}, "run_times": {"this_property": ["Our DFT code, r²SCAN single point with density of states (4 atoms, 9×9×9 k-mesh, 17×17×17 k-mesh for the density of states): 24 s on 4 vCPUs (Intel Xeon)."]}}